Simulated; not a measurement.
{"formula": "Ta2AgAl3", "space_group": "P6_3/mmc", "property": "electric field gradients and quadrupole couplings", "method": {"name": "r²SCAN", "program": "dft", "known_error": "In our tests on 74 crystals, 83 quadrupole couplings of various elements lay typically 10% from the measured ones, and within 25% four times in five, though small ones can be far off."}, "notes": ["The gradients are for atoms at rest. Vzz is the tensor's principal value of largest size. A coupling is the size of eQVzz/h, for the isotope's tabulated quadrupole moment Q (Stone, IAEA, INDC(NDS)-0833, 2021).", "Spin–orbit coupling is left out, which can move the gradients at and beside Ta. In our tests it moved some heavy elements' by next to nothing, and Bi's in Bi₂Se₃ by over half."], "caution": "Some of these results are doubtful; see the notes after them.", "values": {"sites": {"Ta": {"Vzz_1e21_V_per_m2": -14.8, "asymmetry": 0.0, "isotope": "181Ta", "quadrupole_coupling_size_MHz": 1138, "highest_NQR_line_MHz": 244}, "Ag": {"Vzz_1e21_V_per_m2": 5.29, "asymmetry": 0.0}, "Al": {"Vzz_1e21_V_per_m2": -0.27, "asymmetry": 0.81, "Vzz_axis": "along c", "isotope": "27Al", "quadrupole_coupling_size_MHz": 0.968, "highest_NQR_line_MHz": 0.264}}}, "structure": {"cell": {"a": 5.19, "c": 8.119}, "sites": [["Ta", "4f", "1/3", "2/3", 0.0704], ["Ag", "2a", 0, 0, 0], ["Al", "6h", 0.8272, 0.6544, 0.25]], "relaxed_in": "r²SCAN", "starting_structure": "a guess, made by putting other elements into a known structure and scaling its cell"}, "ground_state": {"method": "r²SCAN", "program": "dft", "energy_above_hull_meV_per_atom": 13, "magnetic_order": "none"}, "notes_on_the_results": {"notes": ["By Löwdin's projections, Al's p orbital along the axis of Vzz holds 0.95 electrons, and the two across it 0.79 each on average. These counts move charge from anions to cations, so they compare only between sites with like neighbours, and to about 0.03 electron. In our tests an imbalance of under 0.2 electron followed the gradient poorly.", "At Ta and Ag, a coarser mesh of k-points may change the gradient by up to a quarter, or by 0.04 × 10²¹ V/m² where it is small.", "Where the asymmetry is near 1, Vzz's sign and axis say little."]}, "run_times": {"this_property": ["r²SCAN single point with electric field gradients (12 atoms, 1,152 k-points): 7 s on 16 vCPUs (AMD EPYC).", "r²SCAN single point with electric field gradients (12 atoms, 600 k-points): 12 s on 4 vCPUs (AMD EPYC).", "r²SCAN single point (12 atoms, 600 k-points): 17 s on 4 vCPUs (AMD EPYC).", "Together these used 3.8 vCPU-minutes."]}}